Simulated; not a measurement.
{"step": "CHCHCHCHCC* → CHCCHCHCC* + H*", "face": "Mo(110)", "about": "Part of a network of reactions for the thermal atomic layer deposition of Mo on itself. The slab was cut from the crystal at rev-vdW-DF2's lattice (a = 3.149 Å), and is 6.7 Å thick, with its lowest 50% of atoms held. In rev-vdW-DF2's tests of this slab with Cl, CO and an adatom, a finer k-mesh than the energies' moved an energy of adsorption by up to 0.03 eV (1.5%), a wider cell (where the site was the same) by 0.02 eV (0.8%), and more held layers by 0.02 eV (0.9%), where the percentages are of those energies' mean size. ", "method": "Plane-wave PAW DFT in our DFT code. rev-vdW-DF2 made the structures and vibrations, from starts that learned potentials proposed, and r²SCAN+rVV10, optB88-vdW and RPBE are single points on those structures. optB88-vdW is close kin to rev-vdW-DF2, so their agreement shows little, and RPBE has no dispersion, so it binds large fragments too weakly. A star marks what is adsorbed. Each fragment is alone in its cell on a clean face, where a film that grows is crowded and rough. Energies are electronic, with no zero-point energy unless they say so. The slab is Mo64, with its lowest 32 atoms held, in a cell of 1.12 nm² by 22.5 Å, with a dipole correction. Its k-mesh is 2×2 shifted for structures and 3×3 for energies, which are extrapolated from a Gaussian smearing of 0.2 eV. Each energy had a search for lower electronic states. rev-vdW-DF2's also tested for a magnet, and the other methods have spin only where it found one. Wavenumbers are with the slab held still, so by the reduced mass the stretch of a bond to one of its atoms is too low, by up to about half where that atom is much the lighter. Reactants and products are each at their lowest found, and apart, from runs that aren't among those timed here. Atoms count as bonded within 1.22 times the sum of their covalent radii plus 0.1 Å, and hollows of different stacking aren't told apart.", "search": "The learned potential PET-MAD began 18 scans and 40 guesses with the bonds half made, and refined the lowest, which it also tried at 24 other places. Another learned potential climbed from 32 copies of the lowest tops. DFT tried 2 of the lowest paths, and a lower one may exist. Moves between sites and conformers are taken to be faster than the step. One calculator jumped between all these structures, which is the likely cause of any warning on its trajectory's energy.", "known_errors": ["Against 15 barriers of small molecules on Ru, Rh, Ir and NiAl, derived from measurements (three are those of functionals that match molecular beams, one of them RPBE), the mean absolute error was 0.41 eV (46% of the mean size) in rev-vdW-DF2, 0.50 (55%) in r²SCAN+rVV10, 0.35 (39%) in optB88-vdW and 0.16 (18%) in RPBE. On average rev-vdW-DF2 put the 7 from the gas 0.56 eV (77%) too low, the 5 splittings on the surface 0.29 eV (31%) too low and the 3 recombinations 0.28 eV (22%) too high. In rev-vdW-DF2, 29 differences between them of over 0.2 eV (0.87 on average) were 58% off, and 86% had the right sign. So rev-vdW-DF2 missed our pass mark (0.2 eV and 25%, with differences under 50% off and 85% right in sign). RPBE met it. Trends between faces are barely tested. No measured case had a halogen, a precursor or a large ligand, or was on Mo or a silicide.", "A random 162 steps were searched again on PET-MAD alone, about three times as hard and from another seed. In rev-vdW-DF2 its top was over 0.1 eV lower (about 14% of a typical barrier) in 24, and that much higher in 11. Only 10 of the lower ones were converged saddles that lead to the products, and those were at most 0.5 eV lower.", "As a test of the program alone, VASP made r²SCAN+rVV10 single points on the same structures for 1099 steps of smaller fragments without spin. Its barriers differed from our DFT code's by a mean 0.004 eV (0.6% of their mean size), and by at most 0.03."], "outcome": "The top is a saddle that was converged on DFT's forces, with a negative curvature along its mode. DFT relaxations from its two sides gave the structures before and after it. Those could stop at 0.05 eV/Å, so either may be a shelf and no true minimum.", "top_above_the_reactants_eV": {"rev-vdW-DF2": 0.25, "r²SCAN+rVV10": 0.22, "optB88-vdW": 0.28, "RPBE": 0.28, "range": "0.06 eV, 23% of their mean size (0.06 eV without RPBE)"}, "reaction_energy_eV": {"rev-vdW-DF2": -0.89, "r²SCAN+rVV10": -0.95, "optB88-vdW": -0.93, "RPBE": -1.0, "range": "0.11 eV, 12% of their mean size (0.06 eV without RPBE)", "signs": "agree"}, "rates": {"about": "By transition-state theory, at kT/h over the highest in free energy of the top and the two sides, with no tunnelling, diffusion or count of equivalent paths. Where two fragments meet, a constant is per site, and is to be multiplied by both coverages. The adsorbate's atoms vibrate harmonically on a rigid slab, with imaginary modes and those under 50 cm⁻¹ raised to that, which understates the entropy of what is loosely bound.", "°C": [200, 300, 400], "forward": {"rev-vdW-DF2_zero_point_change_to_the_top_eV": -0.1, "rev-vdW-DF2_prefactor_over_the_top_at_300_°C_per_s": "9.6e+12", "log10_rate_constant_per_s": {"rev-vdW-DF2": [11.3, 11.7, 11.9], "r²SCAN+rVV10": [11.6, 11.9, 12.1], "optB88-vdW": [11.0, 11.4, 11.7], "RPBE": [11.1, 11.5, 11.7], "range": [0.6, 0.5, 0.4], "range_without_RPBE": [0.6, 0.5, 0.4]}}, "backward": {"rev-vdW-DF2_zero_point_change_to_the_top_eV": -0.02, "rev-vdW-DF2_prefactor_over_the_top_at_300_°C_per_s": "8.0e+12", "log10_rate_constant_per_s": {"rev-vdW-DF2": [0.9, 3.0, 4.5], "r²SCAN+rVV10": [0.5, 2.7, 4.2], "optB88-vdW": [0.2, 2.4, 4.0], "RPBE": [-0.5, 1.9, 3.5], "range": [1.4, 1.1, 1.0], "range_without_RPBE": [0.7, 0.6, 0.5]}}}, "in_rev-vdW-DF2": {"apart": {"CHCHCHCHCC*": "C to 3 Mo (×3); C to 1 Mo (×2); C to 2 Mo; H to 1 Mo", "CHCCHCHCC*": "C to 3 Mo (×4)", "H*": "H to 3 Mo"}, "along_the_path": {"before": {"eV_against_the_top_on_the_structures_mesh": -0.09, "parting_C7–H8_Å": 1.18, "bonded": "C to 3 Mo (×3); C to 1 Mo (×2); C to 2 Mo; H to 1 Mo"}, "top": {"eV_against_the_top_on_the_structures_mesh": 0.0, "parting_C7–H8_Å": 1.45, "bonded": "C to 3 Mo (×3); C to 2 Mo; C to 1 Mo (×2); H to 1 Mo"}, "after": {"eV_against_the_top_on_the_structures_mesh": -0.98, "parting_C7–H8_Å": 3.06, "bonded": "C to 3 Mo (×4); C to 1 Mo (×2); H to 3 Mo"}}, "at_the_top": {"bonds_to_the_slab_Å": {"C1–Mo(s)": [2.04, 2.2, 2.27], "C2–Mo(s)": [2.14, 2.3], "C3–Mo(s)": [2.52], "C5–Mo(s)": [2.35], "C7–Mo(s)": [2.11, 2.3, 2.66], "H8–Mo(s)": [1.8], "C9–Mo(s)": [2.21, 2.25, 2.35]}, "own_bonds_Å": {"C1–C2": 1.39, "C2–C3": 1.42, "C3–C5": 1.42, "C5–C7": 1.43, "C7–C9": 1.45}, "bader_charge_e": -2.36, "bader_charges_e": {"C1": -0.75, "C2": -0.48, "C3": -0.07, "C5": -0.1, "C7": -0.42, "C9": -0.63}, "work_function_eV": {"clean": 4.84, "with_it": 4.42}, "d_band_centre_of_the_bonded_atoms_when_clean_eV": -0.21, "largest_move_of_a_slab_atom_Å": 0.19, "wavenumbers_cm-1": "744i 194 214 283 319 331 364 372 424 452 476 542 556 673 697 730 776 860 878 973 1032 1125 1249 1320 1396 1454 1669 2937 3033 3084", "structure_Å": "C1 0.00 0.00 1.35; C2 -1.31 -0.35 1.66; C3 -2.09 -1.28 2.39; H4 -1.58 -2.03 3.01; C5 -3.51 -1.25 2.45; H6 -4.03 -1.98 3.07; C7 -4.27 -0.31 1.70; H8 -3.35 0.81 1.67; C9 -5.69 0.01 1.62; H10 -6.19 0.31 2.56; Mo(s) -0.44 -1.65 -0.03; Mo(s) -1.53 1.07 0.07; Mo(s) 1.27 0.98 0.09; Mo(s) -3.19 -1.61 0.14; Mo(s) -5.99 -1.53 0.08; Mo(s) -4.25 1.12 0.13; Mo(s) -6.93 1.04 0.06"}}, "run_times": ["a search for a fragment's poses with the learned potential PET-MAD (74 atoms): 356 s on 16 vCPUs (AMD EPYC).", "a search for a step's saddles with the learned potential PET-MAD (74 atoms): 591 s on 16 vCPUs (Intel Xeon).", "rev-vdW-DF2 search for a saddle and its ends in our DFT code, with the learned potential PET-MAD choosing the steps (74 atoms): 1,075 s on 16 vCPUs (Intel Xeon).", "rev-vdW-DF2 relaxation of a slab in our DFT code (64 atoms): 29 s on 16 vCPUs (AMD EPYC).", "rev-vdW-DF2 single point on a slab in our DFT code, with a search for lower electronic states, 3 runs (64 to 74 atoms): 19 to 242 s each on 16 vCPUs (AMD EPYC).", "r²SCAN+rVV10 single point on a slab in our DFT code, with a search for lower electronic states, 2 runs (64 to 74 atoms): 123 to 194 s each on 16 vCPUs (AMD EPYC).", "optB88-vdW single point on a slab in our DFT code, with a search for lower electronic states, 2 runs (64 to 74 atoms): 37 to 161 s each on 16 vCPUs (AMD EPYC, Intel Xeon).", "RPBE single point on a slab in our DFT code, with a search for lower electronic states, 2 runs (64 to 74 atoms): 32 to 42 s each on 16 vCPUs (AMD EPYC).", "searches for saddles and their ends with a learned potential, and not DFT (74 atoms): 17 s on one shared H100.", "rev-vdW-DF2 force constants of an adsorbate by finite differences in our DFT code, 2 runs (74 atoms): 595 to 1,177 s each on 16 vCPUs (AMD EPYC, Intel Xeon)."]}